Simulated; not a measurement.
{"formula": "Li4V3(CO3)6", "space_group": "P-1", "property": "Bader charges", "method": {"name": "r²SCAN+U (U = 1 eV on V), with Bader's analysis of the density", "program": "our DFT code", "known_error": "In our tests on over 100 crystals, our DFT code's and VASP's mean charges of an element differed by 0.01 e in the median, and by about 0.3 e at most, in perchlorates, where our DFT code's match a calculation with all the electrons."}, "notes": ["Sites are numbered by element in the order of the structure's list, and are given only where an element's atoms differ by 0.05 e or more.", "A Bader charge is not an oxidation state: in a salt it's usually smaller, and in an alloy it also counts how the atoms share the space.", "Our own script averages the atoms' charges, and gives any maximum of the density on a bond between two like atoms of a non-metal or metalloid to those atoms.", "Electrons between the atoms, as in an electride, count as an atom's unless the density has a maximum there.", "The remaining notes are on the crystal's structure and ground state.", "r²SCAN+U can choose the wrong magnetic order, or give one to a crystal that really has none."], "caution": "The crystal's structure or ground state is in some doubt; see the notes after the results.", "structure": {"cell": {"a": 4.741, "b": 5.521, "c": 13.349, "alpha": 109.69, "beta": 92.38, "gamma": 109.68}, "sites": [["Li", "2i", 0.2806, 0.4985, 0.8852], ["Li", "2i", 0.3271, 0.7758, 0.4249], ["V", "1a", 0, 0, 0], ["V", "2i", 0.3417, 0.6983, 0.6692], ["C", "2i", 0.1394, 0.2131, 0.4511], ["C", "2i", 0.1936, 0.4248, 0.2185], ["C", "2i", 0.4629, 0.8694, 0.1064], ["O", "2i", 0.0849, 0.3325, 0.5452], ["O", "2i", 0.0717, 0.5682, 0.7759], ["O", "2i", 0.051, 0.8686, 0.6333], ["O", "2i", 0.2667, 0.7907, 0.0203], ["O", "2i", 0.2764, 0.156, 0.9056], ["O", "2i", 0.2735, 0.3387, 0.1255], ["O", "2i", 0.3973, 0.1745, 0.4446], ["O", "2i", 0.4002, -0.0386, 0.1994], ["O", "2i", 0.3862, 0.5075, 0.3043]], "relaxed_in": "r²SCAN+U (U = 1 eV on V)", "starting_structure": "a calculated one from the Materials Project"}, "values": {"mean_charges_e": {"Li": 0.91, "V": 1.91, "C": 2.38, "O": -1.31}, "charges_of_unlike_sites_e": {"V1": 2.02, "V2": 1.86, "O1": -1.32, "O2": -1.33, "O3": -1.28, "O4": -1.31, "O5": -1.3, "O6": -1.31, "O7": -1.35, "O8": -1.28, "O9": -1.33}, "mean_basin_volumes_Å3": {"Li": 3.2, "V": 8.7, "C": 2.8, "O": 13.8}}, "ground_state": {"method": "r²SCAN+U", "program": "our DFT code", "energy_above_hull_meV_per_atom": 36, "magnetic_order": "ferromagnetic", "kind_of_order_is_decided_in_this_method": false}, "notes_on_the_results": {"notes": ["The remaining notes are on the crystal's structure and ground state.", "The crystal's relaxation moved far from the starting structure.", "The magnetic order is undecided, since the lowest states are too close to rank with confidence.", "The ground state's Fermi level lies about 0.2 eV above a gap of about 0.7 eV, with 1 electron between them for every 31 atoms, and about 0.3 eV below a gap of about 1.3 eV, with 2 holes between them for every 31 atoms.", "The crystal comes out as a metal with its U, which suits insulators: a U favours moments, and an order of charges or orbitals that would open a gap can be missed."]}, "run_times": {"this_property": ["Our DFT code, r²SCAN+U single point with Bader charges (31 atoms, 320 k-points, spin-polarised): 3.2 min on 16 vCPUs (Intel Xeon)."]}}